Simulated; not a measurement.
{"formula": "CaAuBi", "space_group": "F-43m", "property": "vacancy", "of": {"defect": "Ca vacancy", "charge": 0}, "method": {"name": "r²SCAN+rVV10 supercell, relaxed in a fixed cell", "program": "dft", "known_error": "In 25 pure metals the vacancy's energy was 0.3 eV from the measured one on average and up to 1.1 eV off; no alloy or metallic compound was checked, and of magnetic compounds only two oxides, whose O vacancies were 0.3 and 0.9 eV too high."}, "notes": ["It is in a supercell of 48 atoms that repeats every 11.9 Å.", "Its cell was run without spin, so no moment was looked for. The defect shifts the Fermi level of so small a cell, so the energy can lie 0.5 eV above a lone defect's.", "In the compound the chemical potential of Ca is at most its element's, and wherever it is lower, the vacancy costs less by as much.", "The values leave out spin–orbit coupling."], "caution": "The crystal's structure or ground state is in some doubt; see the notes after the results.", "structure": {"cell": {"a": 6.866}, "sites": [["Ca", "4a", 0, 0, 0], ["Au", "4c", 0.25, 0.25, 0.25], ["Bi", "4b", 0.5, 0.5, 0.5]], "relaxed_in": "r²SCAN+rVV10", "starting_structure": "a measured one from the Crystallography Open Database"}, "values": {"formation_energy_with_its_atom_put_in_its_element_eV": 2.89, "the_same_with_no_atom_moved_eV": 3.05, "element_as": "fcc Ca (space group Fm-3m)", "change_of_net_moment_muB": null}, "ground_state": {"method": "r²SCAN+rVV10", "program": "dft", "energy_above_hull_meV_per_atom": 0, "magnetic_order": "none"}, "notes_on_the_results": {"notes": ["Relaxing moves the nearest atoms: 4 Au by 0.11 Å inwards; 6 Bi by 0.07 Å inwards.", "A learned potential (PET-OMat) gave DFT its first guess, and found no other low minimum by pushing the atoms around this vacancy.", "The remaining notes are on the crystal's structure and ground state.", "Learned potentials relaxed some other structures of this formula and put them higher, and DFT didn't calculate them, so one may still be lower."]}, "run_times": {"this_property": ["The learned potential PET-OMat, relaxations of a supercell with a vacancy (47 atoms, 1 defect position): 23 s on 16 vCPUs (Intel Xeon).", "r²SCAN+rVV10 relaxation in a fixed cell, 2 runs (3×3×3 k-mesh): 24 s (48 atoms, 3 steps) and 45 s (47 atoms, 4 steps) on 16 vCPUs.", "r²SCAN+rVV10 single point, 2 runs (3 atoms): 5 s (432 k-points) and 8 s (2,000 k-points) on 4 vCPUs (AMD EPYC).", "r²SCAN+rVV10 single point, 2 runs (47 atoms): 22 s (3×3×3 k-mesh) and 58 s (5×5×5 k-mesh) on 16 vCPUs (AMD EPYC).", "Together these used 47 vCPU-minutes.", "Its runs, timed or not, include those on the perfect crystal, but not any shared ones behind its element's energy."]}}